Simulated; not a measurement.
{"formula": "TaC", "space_group": "Fm-3m", "property": "surface energy and work function", "of": {"face": "(1 0 0)", "termination": "TaC, with TaC at 2.23 Å beneath it as cut"}, "method": {"name": "r²SCAN on a slab", "program": "dft", "known_error": "In our r²SCAN tests, work functions were 0.2 eV too low on average and up to 0.7 (37 faces of 16 crystals), and five elements' mean surface energies within 21% of measurement; compounds' are untested."}, "notes": ["The surface stress is rough: in our test on one face of a metal, it went from 0.8 to 1.9 N/m with the mesh and the thickness.", "The cut breaks 40.2 Ta–Ta (3.16 Å) and 20.1 Ta–C (2.23 Å) bonds per nm², for the two new faces together.", "The slab is bare and stoichiometric. A learned potential (PET-OMat) chose its cut and starting positions, from which r²SCAN relaxed it. A reconstruction may have been missed, and no other thickness was tried.", "The values leave out spin–orbit coupling."], "structure": {"cell": {"a": 4.462}, "sites": [["Ta", "4a", 0, 0, 0], ["C", "4b", 0.5, 0.5, 0.5]], "relaxed_in": "r²SCAN", "starting_structure": "a measured one from the Crystallography Open Database", "slab": {"atoms": 14, "thickness_A": 15.6, "surface_cell": {"a": 3.16, "b": 3.16, "gamma": 90.0}}}, "values": {"surface_energy_J_per_m2": 1.68, "work_function_eV": 3.59, "tensile_surface_stress_averaged_over_directions_N_per_m": 3.5, "outer_atoms_move_out_from_slab_middle_A": {"Ta": -0.15, "C": 0.05}}, "measured": ["Measured on TaC (phase not stated): mean surface energy 1.29 J/m² (1373 K).", "Measured on TaC (Fm-3m): work function 3.8 eV.", "Measured on TaC (Fm-3m): work function 3.7 eV (in vacuum, approximate)."], "ground_state": {"method": "r²SCAN", "program": "dft", "energy_above_hull_meV_per_atom": 0, "magnetic_order": "none"}, "run_times": {"this_property": ["The learned potential PET-OMat, first guess at the structure, which DFT may not use (2 atoms): 9 s on 4 vCPUs (AMD EPYC).", "The learned potential PET-OMat, screening and relaxations of candidate slabs, 3 runs (at most 112 atoms): from 15 s (1 face) to 41 s (7 faces) on 16 vCPUs, summing to 79 s.", "r²SCAN relaxation in a fixed cell, 4 runs (cell with vacuum): from 12 s (14 atoms, 144 k-points, 5 steps) to 73 s (40 atoms, 54 k-points, 4 steps) on 16 vCPUs (AMD EPYC), summing to 2.8 min.", "r²SCAN single point, 5 runs: from 8 s (2 atoms, 9,720 k-points) to 29 s (4 atoms, 4,914 k-points) on 4 vCPUs (AMD EPYC), summing to 93 s.", "r²SCAN single point, 3 runs (cell with vacuum): from 13 s (20 atoms, 234 k-points) to 52 s (40 atoms, 117 k-points) on 16 vCPUs, summing to 81 s.", "Together these used 94 vCPU-minutes.", "These runs were for 4 cuts of its faces together."]}}